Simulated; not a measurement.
{"formula": "Ba3ScTe5", "space_group": "P6_3/mcm", "property": "relaxed structure and formation energy", "method": {"name": "r²SCAN+rVV10", "program": "dft", "known_error": "On compounds with a large volume per atom in our tests, it missed measured formation enthalpies by 0.06 eV per atom and volumes by 1.7% on average. Its competing phases and elements may have used any of our builds. Put on one zero, their energies agreed within 0.13 meV per atom in nine of ten, but about one magnetic run in fifty ended in another state."}, "notes": ["A learned potential took the relaxation's first steps, and DFT finished it. No distortion of lower symmetry was looked for, except any that an order of spins or orbitals brings, so the crystal may be unstable against one.", "The values with spin–orbit coupling rest on a further run, with no atom moved. All the others leave it out.", "The hull is built from a list of measured and predicted phases of these elements, in the same method. Most of those were relaxed by a learned potential and then loosely by DFT, which in a few left the potential's cell as it was.", "In our tests the cohesive energies of 22 transition metals missed by 0.4 eV per atom on average, and a compound carries its elements' errors in proportion.", "The states at the Fermi level are averaged over about 0.1 eV.", "A label such as Te1 counts that element's sites, in the structure's order.", "The formation energy is relative to bcc Ba, hcp Sc (ferromagnetic in r²SCAN+rVV10, unlike the real metal; the moments lower that metal by about 40 meV per Sc atom) and trigonal Te.", "Our list of phases has no other structure of this formula, so none was compared."], "values": {"formation_energy_eV_per_atom": -1.828, "energy_above_hull_meV_per_atom": 0, "cohesive_energy_eV_per_atom": 4.43, "band_gap_eV": 0.0, "states_at_fermi_level_per_eV_per_atom": 0.15, "unenhanced_sommerfeld_coefficient_mJ_per_K2_per_mol_of_atoms": 0.34, "density_g_per_cm3": 5.9, "volume_Å3_per_atom": 34.21, "magnetic_order": "none", "formation_energy_with_spin_orbit_eV_per_atom": -1.823, "band_gap_with_spin_orbit_eV": 0.0, "states_at_fermi_level_with_spin_orbit_per_eV_per_atom": 0.15, "dimensions_of_bonding": 3, "is_polar": false, "nearest_neighbours_Å": {"Sc–Te": 2.96, "Ba–Te": 3.43, "Te–Te": 3.46}, "neighbours": {"Ba": "9 Te at 3.43 to 3.81 Å", "Sc": "6 Te at 2.96 Å and 2 Sc at 3.46 Å [ScTe₆ octahedron]", "Te1": "2 Te at 3.46 Å and 6 Ba at 3.58 Å", "Te2": "2 Sc at 2.96 Å (72° apart) and 5 Ba (2 at 3.43, 2 at 3.79 and 1 at 3.81 Å)"}, "lowest_mixture_of_other_formulas": [{"formula": "BaTe", "space_group": "Fm-3m", "share_of_atoms": 0.444, "formation_energy_eV_per_atom": -2.114, "structure_is_from": "the Materials Project"}, {"formula": "BaSc2Te4", "space_group": "Pnma", "share_of_atoms": 0.389, "formation_energy_eV_per_atom": -1.666, "structure_is_from": "the Materials Project"}, {"formula": "BaTe2", "space_group": "I4/mcm", "share_of_atoms": 0.167, "formation_energy_eV_per_atom": -1.433, "structure_is_from": "the Materials Project"}], "energy_above_that_mixture_meV_per_atom": -2}, "structure": {"cell": {"a": 10.137, "c": 6.92}, "sites": [["Ba", "6g", 0.388, 0, 0.25], ["Sc", "2b", 0, 0, 0], ["Te", "4d", "1/3", "2/3", 0], ["Te", "6g", 0.7637, 0, 0.25]], "relaxed_in": "r²SCAN+rVV10", "before_relaxation": {"source": "a calculated one from the Open Quantum Materials Database", "space_group": "P6_3/mcm", "cell": {"a": 10.296, "c": 6.846}, "sites": [["Ba", "6g", 0.3827, 0, 0.25], ["Sc", "2b", 0, 0, 0], ["Te", "4d", "1/3", "2/3", 0], ["Te", "6g", 0.7636, 0, 0.25]]}}, "notes_on_the_results": {"notes": ["Through its 9 Te, Ba shares faces with 10 Ba and 2 Sc, and corners with 8 Ba and 4 Sc. Through its 6 Te, Sc shares faces with 6 Ba and 2 Sc, and corners with 12 Ba.", "The relaxed crystal is itself among the listed phases, one from OQMD.", "No lower state came from starting with parallel spins. The first, coarse run had moments, which died in the relaxation.", "Its electrons could fill whole bands, but these overlap the next by at least 1.77 eV."]}, "run_times": {"relaxation_and_ground_state": ["r²SCAN+rVV10 single point, 2 runs (18 atoms): 19 s (80 k-points, light settings) and 51 s (36 k-points, spin-polarised) on 4 vCPUs (AMD EPYC).", "r²SCAN+rVV10 single point, 3 runs (18 atoms): from 10 s (175 k-points) to 15 s (80 k-points, spin-polarised, light settings) on 16 vCPUs (AMD EPYC), summing to 36 s.", "r²SCAN+rVV10 relaxation, 2 runs (18 atoms, 96 k-points, spin-polarised, 5 steps): 27 to 33 s each on 16 vCPUs (AMD EPYC).", "r²SCAN+rVV10 single point with band energies (18 atoms, 96 k-points, bands at 68 k-points): 19 s on 16 vCPUs (AMD EPYC).", "r²SCAN+rVV10 single point with density of states (18 atoms, 45 k-points, 360-point k-mesh for the density of states): 17 s on 16 vCPUs (AMD EPYC).", "r²SCAN+rVV10+SOC single point with density of states (18 atoms, 45 k-points, 360-point k-mesh for the density of states): 49 s on 16 vCPUs (AMD EPYC).", "Together these used 53 vCPU-minutes."]}}